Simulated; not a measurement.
{"formula": "MgNi2Zn3", "space_group": "P6/mmm", "property": "electric field gradients and quadrupole couplings", "method": {"name": "r²SCAN", "program": "our DFT code", "known_error": "In our tests on 74 crystals, 83 quadrupole couplings of various elements lay typically 10% from the measured ones, and within 25% four times in five, though small ones can be far off."}, "notes": ["The gradients are for atoms at rest. Vzz is the tensor's principal value of largest size. A coupling is the size of eQVzz/h, for the isotope's tabulated quadrupole moment Q (Stone, IAEA, INDC(NDS)-0833, 2021). A site's number counts its element's sites in the structure's order.", "The gradient at Ni is less sure than the known error says. In our repeats of gradients over 0.3 × 10²¹ V/m² that passed our other checks, our DFT code's and VASP's sizes differed by over a quarter at 17 of 48 sites of Ni and 12 of 44 of Ir, against 4% of all others."], "caution": "Some of these results are doubtful; see the notes after them.", "structure": {"cell": {"a": 8.613, "c": 3.995}, "sites": [["Mg", "1a", 0, 0, 0], ["Mg", "2d", "1/3", "2/3", 0.5], ["Ni", "6l", 0.1809, 0.3618, 0], ["Zn", "3f", 0.5, 0, 0], ["Zn", "6k", 0.2962, 0, 0.5]], "relaxed_in": "r²SCAN", "starting_structure": "a guess, made by putting other elements into another crystal's structure, and relaxing or resizing it with learned potentials"}, "values": {"sites": {"Mg1": {"Vzz_1e21_V_per_m2": 2.92, "asymmetry": 0.0, "isotope": "25Mg", "quadrupole_coupling_size_MHz": 14.1, "highest_NQR_line_MHz": 4.22}, "Mg2": {"Vzz_1e21_V_per_m2": -0.22, "asymmetry": 0.0, "isotope": "25Mg", "quadrupole_coupling_size_MHz": 1.07, "highest_NQR_line_MHz": 0.32}, "Ni": {"Vzz_1e21_V_per_m2": -2.87, "asymmetry": 0.23, "isotope": "61Ni", "quadrupole_coupling_size_MHz": 11.2, "highest_NQR_line_MHz": 5.67}, "Zn1": {"Vzz_1e21_V_per_m2": -8.78, "asymmetry": 0.82, "Vzz_axis": "at right angles to c", "isotope": "67Zn", "quadrupole_coupling_size_MHz": 25.9, "highest_NQR_line_MHz": 7.06}, "Zn2": {"Vzz_1e21_V_per_m2": 9.15, "asymmetry": 0.61, "Vzz_axis": "at right angles to c", "isotope": "67Zn", "quadrupole_coupling_size_MHz": 27.0, "highest_NQR_line_MHz": 7.62}}}, "ground_state": {"method": "r²SCAN", "program": "our DFT code", "energy_above_hull_meV_per_atom": 44, "magnetic_order": "none"}, "notes_on_the_results": {"notes": ["At Mg1, Mg2 and Ni, a coarser mesh of k-points may change the gradient by up to a quarter, or by 0.04 × 10²¹ V/m² where it is small.", "Where the asymmetry is near 1, Vzz's sign and axis say little."]}, "run_times": {"this_property": ["Our DFT code, r²SCAN single point with electric field gradients (18 atoms, 1,024 k-points): 27 s on 16 vCPUs (Intel Xeon).", "Our DFT code, r²SCAN single point with electric field gradients (18 atoms, 468 k-points): 59 s on 4 vCPUs (Intel Xeon).", "Together these used 11 vCPU-minutes."]}}